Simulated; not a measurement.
{"formula": "RuSi4P4", "space_group": "P1", "property": "band gap under pressure", "method": {"name": "r²SCAN, from cells of slightly less and more volume with the shape and atoms relaxed, at 0 K", "program": "dft", "known_error": "In our tests of r²SCAN on nine mostly stiff crystals without moments, the gap's dE/d ln V was on average 1.0 eV from the measured one and its dE/dP 7 meV per GPa, though a soft crystal's error per GPa can be many times that."}, "notes": ["The remaining notes are on the crystal's structure and ground state.", "The gap in r²SCAN is typically 20 to 30% too narrow, by our tests."], "caution": "Some of these results are doubtful; see the notes after them.", "values": {"gap_slope_with_pressure_meV_per_GPa": 6.0, "gap_slope_with_log_volume_eV": -0.78, "least_direct_gap_slope_with_log_volume_eV": -0.17, "hydrostatic_bulk_modulus_GPa": 128}, "structure": {"cell": {"a": 4.952, "b": 5.652, "c": 6.18, "alpha": 85.5, "beta": 68.25, "gamma": 70.65}, "sites": [["Ru", "1a", 0, 0, 0], ["Si", "1a", 0.2373, 0.3456, 0.4334], ["Si", "1a", 0.3598, 0.5967, 0.8813], ["Si", "1a", 0.6712, 0.777, 0.2267], ["Si", "1a", 0.8451, 0.974, 0.6901], ["P", "1a", 0.1609, 0.0181, 0.3198], ["P", "1a", 0.3424, 0.2296, 0.7593], ["P", "1a", 0.6209, 0.4132, 0.1237], ["P", "1a", 0.7676, 0.6446, 0.5643]], "relaxed_in": "r²SCAN", "starting_structure": "a calculated one from the Materials Project"}, "ground_state": {"method": "r²SCAN", "program": "dft", "energy_above_hull_meV_per_atom": 0, "band_gap_eV": 1.66, "magnetic_order": "none"}, "notes_on_the_results": {"notes": ["With 2% less and more volume (steps of 0.02 in ln V), and the shape and atoms relaxed, the pressure changes by +2.69 and −2.45 GPa, which is a bulk modulus of 128 GPa. Each 1% of volume changes a by 0.34%, b by 0.33% and c by 0.33%, and the angles too.", "The r²SCAN gap changes by +15 meV when squeezed and by −16 meV when stretched, so dE/d ln V is −0.78 eV and dE/dP is 6.0 meV per GPa.", "The least direct gap changes by +2 meV when squeezed and by −5 meV when stretched, so its dE/d ln V is −0.17 eV and its dE/dP is 1.3 meV per GPa. The two sides differ, so that slope is rough.", "A slope of under 1 eV in the volume is within the method's error, so even its sign is unsure."]}, "run_times": {"this_property": ["r²SCAN relaxation in a fixed cell, 9 runs (9 atoms, 280 k-points): from 17 s (3 steps) to 50 s (5 steps) on 16 vCPUs, summing to 5.4 min.", "r²SCAN single point with band energies, 3 runs (9 atoms, 75 k-points, bands at 106 k-points): 14 s each on 4 vCPUs (AMD EPYC), summing to 42 s.", "Together these used 89 vCPU-minutes."]}}